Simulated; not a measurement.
{"formula": "Ti3SiN4", "space_group": "Pm-3m", "property": "relaxed structure and formation energy", "method": {"name": "r²SCAN", "program": "our DFT code", "known_error": "On compounds other than oxides and halides in our tests, it missed measured formation enthalpies by 0.06 eV per atom and volumes by 1.6% on average. Its competing phases and elements may have used one too. Put on one zero, their energies agreed within 0.13 meV per atom in nine of ten, but about one magnetic run in fifty ended in another state."}, "notes": ["The hull is built from a list of measured and predicted phases of these elements, in the same method. Most of those were relaxed by a learned potential and then loosely by DFT, which in a few left the potential's cell as it was.", "In our tests the cohesive energies of 22 transition metals missed by 0.4 eV per atom on average, and a compound carries its elements' errors in proportion.", "The states at the Fermi level are averaged over about 0.1 eV.", "A label such as N1 counts that element's sites, in the structure's order.", "The formation energy is relative to ω-Ti (lower in r²SCAN than its usual form), diamond Si and N₂ molecules.", "Our list of phases has no other structure of this formula, so none was compared."], "caution": "Some of these results are doubtful; see the notes after them.", "structure": {"cell": {"a": 4.228}, "sites": [["Ti", "3c", 0, 0.5, 0.5], ["Si", "1a", 0, 0, 0], ["N", "1b", 0.5, 0.5, 0.5], ["N", "3d", 0.5, 0, 0]], "relaxed_in": "r²SCAN", "before_relaxation": {"source": "an ordered model of a disordered alloy, made by putting other elements into a structure from the Materials Project or the Crystallography Open Database and relaxing it with the learned potential PET-OMat", "space_group": "Pm-3m", "cell": {"a": 4.245}, "sites": [["Ti", "3c", 0, 0.5, 0.5], ["Si", "1a", 0, 0, 0], ["N", "1b", 0.5, 0.5, 0.5], ["N", "3d", 0.5, 0, 0]]}}, "values": {"formation_energy_eV_per_atom": -1.27, "energy_above_hull_meV_per_atom": 467, "cohesive_energy_eV_per_atom": 6.0, "band_gap_eV": 0.0, "states_at_fermi_level_per_eV_per_atom": 0.44, "unenhanced_sommerfeld_coefficient_mJ_per_K2_per_mol_of_atoms": 1.05, "density_g_per_cm3": 5.0, "volume_Å3_per_atom": 9.45, "magnetic_order": "antiferromagnetic", "kind_of_order_is_decided_in_this_method": false, "net_moment_μB_per_formula_unit": 0.0, "dimensions_of_bonding": 3, "is_polar": false, "nearest_neighbours_Å": {"Si–N": 2.11, "Ti–N": 2.11}, "neighbours": {"Ti": "6 N at 2.11 Å, 8 Ti at 2.99 Å and 4 Si at 2.99 Å [TiN₆ octahedron]", "Si": "6 N at 2.11 Å and 12 Ti at 2.99 Å [SiN₆ octahedron]", "N1": "6 Ti at 2.11 Å", "N2": "4 Ti at 2.11 Å and 2 Si at 2.11 Å"}, "lowest_mixture_of_other_formulas": [{"formula": "TiN", "space_group": "Fm-3m", "share_of_atoms": 0.75, "formation_energy_eV_per_atom": -1.943, "structure_is_from": "the Materials Project"}, {"formula": "Si3N4", "space_group": "P6_3/m", "share_of_atoms": 0.219, "formation_energy_eV_per_atom": -1.283, "structure_is_from": "the Materials Project"}, {"formula": "Si", "share_of_atoms": 0.031}], "energy_above_that_mixture_meV_per_atom": 467}, "repeats": [{"of": "relaxation and ground state", "report": ["VASP relaxed Ti₃SiN₄ again in r²SCAN, from our DFT code's structure and magnetic order, with VASP's own PAW files and energies of the elements. Our DFT code's values are in brackets.", "It has space group Pm-3m, with a = 4.229 Å (4.228 Å).", "Formation energy: −1.275 eV per atom (−1.270).", "Volume: 9.45 Å³ per atom (9.45).", "Gap: 0.00 eV (0.00).", "Largest site moment: 0.14 μB (0.13).", "The repeat started only from the ground state's magnetic order, so it doesn't test which order is lowest."], "run_times": {"this_calculation": ["The learned potential PET-OMat, finite-difference Hessian to precondition DFT's relaxation (16 atoms): 10 s on 4 vCPUs (AMD EPYC)."]}}], "notes_on_the_results": {"notes": ["A learned potential took the relaxation's first steps, and DFT finished it. Its relaxation looked for no distortion of lower symmetry, except any that an order of spins or orbitals brings. A separate calculation of its harmonic phonons, in the same method, gave an imaginary mode. That may mean that the crystal would distort at 0 K, but in a metal or a magnet it can also be only an error of that calculation. These values are for the structure as given.", "The magnetic order is undecided, since the lowest states are too close to rank with confidence. Only some starts reach its moments, and DFT often gives such a metal moments that the real one lacks, so this one's may not be real."]}, "run_times": {"relaxation_and_ground_state": ["The learned potential PET-MAD, first guess at the structure, which DFT may not use (8 atoms): 10 s on 4 vCPUs (AMD EPYC).", "Our DFT code, r²SCAN single point, 15 runs: from 3 s (8 atoms, 128 k-points, spin-polarised) to 13 s (16 atoms, 216 k-points, spin-polarised, light settings) on 4 vCPUs (AMD EPYC), summing to 1.7 min.", "Our DFT code, r²SCAN single point (16 atoms, 9×9×9 k-mesh, spin-polarised): 10 s on 16 vCPUs (AMD EPYC).", "Our DFT code, r²SCAN relaxation, 2 runs (8 atoms, 500 k-points, spin-polarised): 5 s (5 steps) and 6 s (4 steps) on 4 vCPUs (AMD EPYC).", "Our DFT code, r²SCAN single point with band energies (16 atoms, 9×9×9 k-mesh, bands at 162 k-points, spin-polarised): 24 s on 16 vCPUs (AMD EPYC).", "Together these used 17 vCPU-minutes."]}}